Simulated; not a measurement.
{"formula": "HgP2", "space_group": "Pna2_1", "property": "point defect", "of": {"defect": "O on P's site", "site": ["P", "4a", 0.0082, 0.7289, 0.1547]}, "method": {"name": "DD-RSH-CAM supercell at one k-point, with the atoms held where r²SCAN left them after a search in PBEsol, and corrected for its size", "program": "VASP 6.6.1, with our DFT code for the band gap and the permittivities, and pydefect 0.10.1 for the correction", "known_error": "Seventeen donors' levels were 0.19 eV from measured ones on average, but the six deeper than 0.1 eV were 0.4 off and the worst 1.7."}, "notes": ["Only the nearest neighbours are listed, so longer bonds may be left out.", "The remaining notes are on the crystal's structure and ground state.", "The gap in r²SCAN is typically 20 to 30% too narrow, by our tests."], "caution": "Some of these results are doubtful; see the notes after them.", "structure": {"cell": {"a": 9.863, "b": 5.447, "c": 5.154}, "sites": [["Hg", "4a", 0.1582, 0.1092, 0], ["P", "4a", 0.0082, 0.7289, 0.1547], ["P", "4a", 0.1195, 0.437, 0.3492]], "relaxed_in": "r²SCAN", "starting_structure": "a calculated one from the Open Quantum Materials Database"}, "values": {"host_band_gap_eV": 1.88, "stable_charges": [1, -1], "transition_levels": [{"charges": "+1/-1", "above_valence_band_eV": 1.16, "below_conduction_band_eV": 0.72}]}, "ground_state": {"method": "r²SCAN", "program": "our DFT code", "energy_above_hull_meV_per_atom": 0, "magnetic_order": "none"}, "notes_on_the_results": {"notes": ["Charges from +1 to −1 were calculated, in a supercell of 48 atoms whose images lie 10.9 Å apart. There, at one mean-value k-point, away from Γ, VASP relaxed ten defect structures with PBEsol, and then, with r²SCAN, the best at each charge that the defect held. A relaxation stops, often at its first step in the second functional, once it is predicted to gain under 4 meV more in the first or 8 meV in the second, and that gain is counted. One that runs out of steps may have up to 50 meV left. The size correction (after Kumagai and Oba) uses a static permittivity of 14.2 to 16.3 by axis. Of two sites it is on the one that is lowest at a charge of +1, by 0.44 eV in PBEsol. Its other charges were started only there, and on another site its levels may differ.", "VASP then ran DD-RSH-CAM on three of the defect's structures and on the perfect cell, with the atoms held. Those are the states that were stable in r²SCAN or might become so, and the hybrid hasn't tested any other charge. The valence-band top is the perfect cell's highest level, moved by r²SCAN's step from its k-point to the true top, and the gap of 1.9 eV is DD-RSH-CAM's by our DFT code. These values leave out spin–orbit coupling, which widens the ground state's gap by 0.02 eV. DD-RSH-CAM's share of exact exchange falls from 100% at short range to 9% at long range, which is the inverse of the crystal's electronic permittivity, and is half way between at 0.4 Å.", "As the Fermi level rises through the gap, the defect's charge goes from +1 to −1. (+1/−1) lies 1.16 eV above the valence-band top and 0.72 eV below the conduction-band bottom. It takes more than one electron at once (negative U), and there the charge 0 lies 0.39 eV higher.", "Counting from the valence-band top, the study from r²SCAN's energies, in HSE06's gap of 1.9 eV, has (+1/−1) at 1.07 eV. That puts (+1/−1) 0.85 eV below HSE06's conduction-band bottom.", "At a charge of +1, it has 2 P at 1.68 to 1.72 Å, where P had 2 P at 2.18 to 2.21 Å and 1 Hg at 2.58 Å (of which 1 Hg is now 3.31 Å away), and lies 0.5 Å off the site. At a charge of −1, it has 1 P at 1.55 Å and 1 Hg at 2.64 Å, where P had 2 P at 2.18 to 2.21 Å and 1 Hg at 2.58 Å (of which 1 P is now 2.88 Å away), and lies 0.9 Å off the site.", "At a charge of −1, DD-RSH-CAM leaves a force of 1.2 eV/Å, net of any in the perfect cell, on an atom, so that state might gain up to some tenths of an eV by relaxing."]}, "run_times": {"this_property": ["Our DFT code, r²SCAN DFPT permittivity and Born charges with their ground state (12 atoms, 72 k-points, 196-point k-mesh for the density and further k-points of its own for the field's response): 58 s on 16 vCPUs (AMD EPYC).", "Our DFT code, RPA@r²SCAN dielectric matrix at one q-point with its ground state (12 atoms, 4 k-points, 1,155 empty bands, 150 eV screening cutoff): 53 s on 16 vCPUs (AMD EPYC).", "Our DFT code, DD-RSH-CAM single point (12 atoms, 64 k-points): 85 s on 16 vCPUs (AMD EPYC).", "Our DFT code, DD-RSH-CAM's screened stand-in single point with band energies (12 atoms, 64 k-points, bands at 4 k-points): 2.0 min on 16 vCPUs (AMD EPYC).", "Our DFT code, r²SCAN single point (12 atoms, 36 k-points): 10 s on 4 vCPUs (AMD EPYC).", "Our DFT code, HSE06 single point with band energies (12 atoms, 64 k-points, bands at 4 k-points): 1.9 min on 16 vCPUs (AMD EPYC).", "Our DFT code, r²SCAN single point with band energies (12 atoms, 64 k-points, bands at 4 k-points): 13 s on 4 vCPUs (AMD EPYC).", "Our DFT code, r²SCAN DFPT Γ-point phonons, permittivity and Born charges with their ground state (12 atoms, 72 k-points, 196-point k-mesh for the density and further k-points of its own for the field's response): 87 s on 16 vCPUs (AMD EPYC).", "pydefect, finite-size charge corrections, 11 runs: 2 to 3 s each on 4 vCPUs (AMD EPYC), summing to 32 s.", "Its runs, timed or not, include those on the perfect crystal, and the semilocal search for the defect's structures."]}}